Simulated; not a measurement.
{"formula": "NaVSi2O6", "space_group": "C2/c", "property": "band gap and magnetic moments under pressure", "method": {"name": "r²SCAN+U (U = 1 eV on V), from cells of slightly less and more volume with the shape and atoms relaxed, at 0 K", "program": "dft", "known_error": "In our tests of r²SCAN on nine mostly stiff crystals without moments, the gap's dE/d ln V was on average 1.0 eV from the measured one and its dE/dP 7 meV per GPa, though a soft crystal's error per GPa can be many times that, and those tests say nothing of a magnet's slopes."}, "notes": ["The remaining notes are on the crystal's structure and ground state.", "In our tests on oxides, the gap in r²SCAN with a U missed measured ones by 0.5 eV on average, and was about as often too wide as too narrow.", "r²SCAN+U can choose the wrong magnetic order, or give one to a crystal that really has none."], "caution": "Some of these results are doubtful; see the notes after them.", "structure": {"cell": {"a": 9.657, "b": 8.72, "c": 5.303, "beta": 106.69}, "sites": [["Na", "4e", 0, 0.199, 0.25], ["V", "4e", 0, 0.5935, 0.25], ["Si", "8f", 0.2078, 0.091, 0.7581], ["O", "8f", 0.1165, 0.4189, 0.1479], ["O", "8f", 0.1372, 0.2573, 0.6904], ["O", "8f", 0.1475, 0.01, 0.9852]], "relaxed_in": "r²SCAN+U (U = 1 eV on V)", "starting_structure": "a measured one from the Crystallography Open Database"}, "values": {"gap_slope_with_pressure_meV_per_GPa": 4.7, "gap_slope_with_log_volume_eV": -0.58, "least_direct_gap_slope_with_log_volume_eV": -0.55, "log_moment_slope_with_log_volume": 0.15, "hydrostatic_bulk_modulus_GPa": 123}, "measured": ["Measured: bulk modulus 114.7 GPa (single crystal, single-crystal XRD in diamond-anvil cell to 11 GPa)."], "ground_state": {"method": "r²SCAN+U", "program": "dft", "energy_above_hull_meV_per_atom": 0, "band_gap_eV": 1.77, "magnetic_order": "antiferromagnetic"}, "notes_on_the_results": {"notes": ["With 2% less and more volume (steps of 0.02 in ln V), and the shape and atoms relaxed, in the same magnetic order, the pressure changes by +2.53 and −2.40 GPa, which is a bulk modulus of 123 GPa. Each 1% of volume changes a by 0.33%, b by 0.37% and c by 0.38%, and the angles too.", "The r²SCAN+U gap changes by +11 meV when squeezed and by −12 meV when stretched, so dE/d ln V is −0.58 eV and dE/dP is 4.7 meV per GPa.", "The least direct gap changes by +10 meV when squeezed and by −12 meV when stretched, so its dE/d ln V is −0.55 eV and its dE/dP is 4.4 meV per GPa.", "The integral of the spin density's size, which is 0.21 μB per atom, changes by −0.31% when squeezed and by +0.30% when stretched, so d ln m/d ln V is 0.15.", "A slope of under 1 eV in the volume is within the method's error, so even its sign is unsure."]}, "run_times": {"this_property": ["r²SCAN+U relaxation in a fixed cell, 9 runs (20 atoms, 175 k-points, spin-polarised): from 51 s (5 steps) to 3.1 min (6 steps) on 16 vCPUs, summing to 12 min.", "r²SCAN+U single point with band energies, 3 runs (20 atoms, 175 k-points, bands at 59 k-points, spin-polarised): 36 to 46 s each on 16 vCPUs (AMD EPYC), summing to 2.1 min.", "Together these used 3.8 vCPU-hours."]}}